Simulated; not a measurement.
{"formula": "BaAg3", "space_group": "Pmmn", "property": "plasma frequency and Fermi velocity", "method": {"name": "r²SCAN", "program": "The DFT code and BoltzTraP2 26.3.1", "known_error": "In our tests on 28 metals, its plasma frequencies missed the measured ones by 13% in the median and were mostly too high, most of all in the magnets Fe and FeSn, at 1.7 and 2.6 times the measured."}, "notes": ["BoltzTraP2 interpolated the bands from 415 irreducible k-points. The sums over the Fermi surface are at 300 K, without spin–orbit coupling. The plasma frequency is Drude's, unscreened. All electrons are taken to have one mean free path λ, which isn't calculated. Correlations that make electrons heavier are left out."], "caution": "The crystal's structure or ground state is in some doubt; see the notes after the results.", "values": {"plasma_frequency_eV": 4.1, "rms_fermi_velocity_1e5_m_per_s": 6.56, "resistivity_times_mean_free_path_1e-16_ohm_m2": 21.1, "lowest_plasma_frequency_eV": 2.02, "highest_plasma_frequency_eV": 5.22, "resistivity_times_mean_free_path_along_best_axis_1e-16_ohm_m2": 14.5, "resistivity_times_mean_free_path_along_worst_axis_1e-16_ohm_m2": 60.3}, "structure": {"origin_choice": 2, "cell": {"a": 4.752, "b": 7.378, "c": 6.177}, "sites": [["Ba", "2a", 0.25, 0.25, 0.1397], ["Ag", "2b", 0.25, 0.75, 0.3367], ["Ag", "4e", 0.25, 0.0508, 0.6243]], "relaxed_in": "r²SCAN", "starting_structure": "a calculated one from the Alexandria database"}, "ground_state": {"method": "r²SCAN", "program": "dft", "energy_above_hull_meV_per_atom": 46, "magnetic_order": "none"}, "notes_on_the_results": {"notes": ["The plasma frequency is 5.22 eV along a, 4.36 along b and 2.02 along c, with a root mean square of 4.10. On their own k-mesh, these sums have 0.40 states per eV and atom at the Fermi level.", "The resistivity times λ is 14.5 × 10⁻¹⁶ Ω m² along a, 17.7 along b and 60.3 along c, with a harmonic mean of 21.1.", "The remaining notes are on the crystal's structure and ground state.", "Another structure of this formula, one from Alexandria in space group R-3m, lies 18 meV per atom below the crystal."]}, "run_times": {"this_property": ["r²SCAN single point with band energies (8 atoms, 192 k-points, bands at 72 k-points): 27 s on 4 vCPUs (Intel Xeon).", "r²SCAN single point with band energies, 4 runs (8 atoms, 192 k-points): from 8 s (bands at 320 k-points) to 22 s (bands at 415 k-points) on 16 vCPUs, summing to 62 s.", "BoltzTraP2, band interpolation and Boltzmann transport, 3 runs (8 atoms, 5 bands): from 4 s (72 irreducible k-points) to 4 s (415 irreducible k-points) on 4 vCPUs (Intel Xeon), summing to 12 s.", "Together these used 19 vCPU-minutes."]}}